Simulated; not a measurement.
{"formula": "Tl2GeSe3", "space_group": "P-1", "property": "point defect", "of": {"defect": "Tl vacancy", "site": ["Tl", "2i", 0.2503, 0.1778, 0.8938]}, "method": {"name": "HSE06 supercell at one k-point, with the atoms held where r²SCAN+rVV10 left them after a search in PBEsol, and corrected for its size", "program": "VASP 6.6.1, with our DFT code for the band gap and the permittivities, and pydefect 0.10.1 for the correction"}, "notes": ["A shallow level's depth isn't the hybrid's own, since the model takes its mass and permittivity from the study in r²SCAN.", "The remaining notes are on the crystal's structure and ground state.", "The gap in r²SCAN+rVV10 is typically 20 to 30% too narrow, by our tests."], "caution": "Some of these results are doubtful; see the notes after them.", "structure": {"cell": {"a": 6.893, "b": 6.885, "c": 8.728, "alpha": 91.09, "beta": 110.97, "gamma": 113.61}, "sites": [["Tl", "2i", 0.1126, 0.4422, 0.3322], ["Tl", "2i", 0.2503, 0.1778, 0.8938], ["Ge", "2i", 0.4318, 0.0483, 0.3126], ["Se", "2i", 0.2245, 0.9656, 0.4932], ["Se", "2i", 0.2357, 0.7755, 0.0794], ["Se", "2i", 0.4842, 0.6025, 0.7353]], "relaxed_in": "r²SCAN+rVV10", "starting_structure": "a calculated one from the Materials Project"}, "values": {"host_band_gap_eV": 1.6, "stable_charges": [0, -1], "transition_levels": [{"charges": "0/-1", "above_valence_band_eV": 0.02, "below_conduction_band_eV": 1.58, "kind": "shallow acceptor"}]}, "ground_state": {"method": "r²SCAN+rVV10", "program": "our DFT code", "energy_above_hull_meV_per_atom": 0, "magnetic_order": "none"}, "notes_on_the_results": {"notes": ["Charges from +1 to −1 were calculated, in a supercell of 48 atoms whose images lie 11.2 Å apart. There, at one mean-value k-point, away from Γ, VASP relaxed six defect structures with PBEsol, and then, with r²SCAN+rVV10, the best at each charge that the defect held. A relaxation stops, often at its first step in the second functional, once it is predicted to gain under 4 meV more in the first or 8 meV in the second, and that gain is counted. One that runs out of steps may have up to 50 meV left. The size correction (after Kumagai and Oba) uses a static permittivity of 15 to 28 by axis. Of two sites it is on the one that is lowest at a charge of −1, by 0.03 eV in PBEsol. Its other charges were started only there, and on another site its levels may differ.", "VASP then ran HSE06 on two of the defect's structures and on the perfect cell, with the atoms held. Those are the states that were stable in r²SCAN or might become so, and the hybrid hasn't tested any other charge. The valence-band top is the perfect cell's highest level, moved by r²SCAN's step from its k-point to the true top, and the gap of 1.6 eV is HSE06's by our DFT code. These values leave out spin–orbit coupling, which narrows the ground state's gap by 0.04 eV.", "As the Fermi level rises through the gap, the defect's charge goes from 0 to −1. (0/−1) is shallow: no deeper state of its hole was found, and a hydrogen-like model with a calculated band mass of 0.64 free-electron masses binds it by roughly 0.018 eV. No positive state was found to be stable in the gap.", "Counting from the valence-band top, the study from r²SCAN+rVV10's energies, in the same gap, has (0/−1) shallow, about 0.018 eV from the valence-band top by a hydrogen-like model.", "At a charge of −1, its 7 nearest Se (at first 3.08 to 3.68 Å away) move by up to 0.2 Å outwards and 0.1 Å inwards, and its nearest Ge (at first 3.67 Å away) moves by under 0.05 Å on average.", "In HSE06 some of the charge is in a band at a charge of 0, so that state is left out.", "These further numbers aren't settled. A state at a charge of 0 isn't counted, since some of the charge is in a band. If it is counted, then by HSE06's own states, at 0 and −1, (0/−1) lies 0.06 eV inside the valence band. The energy of so spread a hole depends on the cell. At its one k-point, the perfect crystal's highest filled level lies 0.28 eV below the valence-band top, and the hole gains up to 0.09 eV by exchange with itself."], "on_the_method": {"known_error": "This sort of defect wasn't checked systematically, but donors' levels deeper than 0.1 eV were 0.3 eV from measured ones on average, and anion vacancies' 0.5 eV."}}, "run_times": {"this_property": ["Our DFT code, r²SCAN single point (12 atoms, 36 k-points): 15 s on 4 vCPUs (AMD EPYC).", "Our DFT code, r²SCAN single point (12 atoms, 120 k-points): 12 s on 16 vCPUs (AMD EPYC).", "Our DFT code, r²SCAN single point with band energies, 3 runs (12 atoms, 36 k-points): from 11 s (bands at 75 k-points) to 15 s (bands at 106 k-points) on 16 vCPUs (AMD EPYC), summing to 39 s.", "Our DFT code, HSE06 single point with band energies (12 atoms, 48 k-points, bands at 5 k-points): 2.6 min on 32 vCPUs (Intel Xeon).", "Our DFT code, r²SCAN single point with band energies (12 atoms, 60 k-points, bands at 4 k-points): 34 s on 4 vCPUs (Intel Xeon).", "Our DFT code, r²SCAN DFPT Γ-point phonons, permittivity and Born charges with their ground state (12 atoms, 80 k-points, 180-point k-mesh for the density and further k-points of its own for the field's response): 2.4 min on 16 vCPUs (AMD EPYC).", "Our DFT code, r²SCAN DFPT Γ-point phonons with their ground state (12 atoms, 280 k-points): 3.2 min on 16 vCPUs (AMD EPYC).", "pydefect, finite-size charge corrections, 6 runs: 2 to 3 s each on 4 vCPUs (Intel Xeon), summing to 15 s.", "Its runs, timed or not, include those on the perfect crystal, and the semilocal search for the defect's structures."]}}